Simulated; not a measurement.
{"formula": "Sc6SnSi2", "space_group": "Immm", "property": "a calculation that gave no result", "of": {"calculation": "a Mössbauer calculation", "settings": {"element": "Sn"}}, "method": {"name": "a Mössbauer calculation, for the crystal as relaxed in r²SCAN", "program": "dft"}, "caution": "The crystal's structure or ground state is in some doubt; see the notes after the results.", "structure": {"cell": {"a": 8.783, "b": 8.848, "c": 9.846}, "sites": [["Sc", "8l", 0, 0.2042, 0.2443], ["Sc", "8m", 0.297, 0, 0.3224], ["Sc", "8n", 0.282, 0.191, 0], ["Sn", "2a", 0, 0, 0], ["Sn", "2c", 0.5, 0.5, 0], ["Si", "4g", 0, 0.3599, 0], ["Si", "4j", 0.5, 0, 0.1205]], "relaxed_in": "r²SCAN", "starting_structure": "a calculated one from the Alexandria database"}, "ground_state": {"method": "r²SCAN", "program": "dft", "energy_above_hull_meV_per_atom": 51, "magnetic_order": "antiferromagnetic"}, "notes_on_the_results": {"notes": ["The electrons settled in another state when they were calculated again.", "The remaining notes are on the crystal's structure and ground state.", "DFT often gives a metal weak moments that the real one lacks, so this one's may not be real."]}, "run_times": {"this_calculation": ["r²SCAN single point with electric field gradients, 2 runs (36 atoms, 150 k-points, spin-polarised): 3.1 to 5.2 min each on 16 vCPUs (AMD EPYC)."]}}